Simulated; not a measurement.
{"formula": "VCoRhGe", "space_group": "I-4m2", "property": "relaxed structure and formation energy", "method": {"name": "r²SCAN", "program": "dft", "known_error": "On magnetic metals in our tests, it missed measured formation enthalpies by 0.08 eV per atom and volumes by 2% on average. Its competing phases and elements may have used any of our builds. Put on one zero, their energies agreed within 0.13 meV per atom in nine of ten, but about one magnetic run in fifty ended in another state."}, "notes": ["A learned potential took the relaxation's first steps, and DFT finished it. No distortion of lower symmetry was looked for, except any that an order of spins or orbitals brings, so the crystal may be unstable against one.", "The hull is built from a list of measured and predicted phases of these elements, in the same method. Most of those were relaxed by a learned potential and then loosely by DFT, which in a few left the potential's cell as it was.", "In our tests the cohesive energies of 22 transition metals missed by 0.4 eV per atom on average, and a compound carries its elements' errors in proportion.", "The states at the Fermi level are averaged over about 0.1 eV.", "Our list of phases has no other structure of this formula, so none was compared.", "r²SCAN puts the magnetic metals Cr, Fe and Co too low in energy beside many of their compounds, so one that has been made can seem unstable, most of all where that element is among its competing phases. In our tests, the formation energies of CoSb, Co₂P, Zr₂Co, HfCo₂, FeGe, FeSi and Cr₃Si lay about 0.1 to 0.2 eV per atom above measured ones, but those of Pt's alloys with Cr or Fe (CrPt₃, FePt, FePt₃ and Fe₃Pt) lay about as far below.", "r²SCAN can give a metal moments that are too large, or that the real one lacks, and can choose the wrong order."], "values": {"formation_energy_eV_per_atom": -0.319, "energy_above_hull_meV_per_atom": 89, "cohesive_energy_eV_per_atom": 5.0, "band_gap_eV": 0.0, "states_at_fermi_level_per_eV_per_atom": 0.34, "unenhanced_sommerfeld_coefficient_mJ_per_K2_per_mol_of_atoms": 0.81, "density_g_per_cm3": 9.36, "volume_Å3_per_atom": 12.66, "magnetic_order": "ferromagnetic", "kind_of_order_is_decided_in_this_method": true, "net_moment_μB_per_formula_unit": 1.0, "dimensions_of_bonding": 3, "is_polar": false, "nearest_neighbours_Å": {"Co–Ge": 2.59, "V–Co": 2.59, "V–Rh": 2.59}, "neighbours": {"V": "4 Co at 2.59 Å, 4 Rh at 2.59 Å and 4 Ge at 2.68 Å [cuboctahedron]", "Co": "4 V at 2.59 Å, 4 Ge at 2.59 Å and 4 Rh at 2.68 Å [cuboctahedron]", "Rh": "4 V at 2.59 Å, 4 Ge at 2.59 Å and 4 Co at 2.68 Å [cuboctahedron]", "Ge": "4 Co at 2.59 Å, 4 Rh at 2.59 Å and 4 V at 2.68 Å [cuboctahedron]"}, "shortest_distances_of_other_pairs_Å": {"V–V": 3.79, "Co–Co": 3.79, "Rh–Rh": 3.79, "Ge–Ge": 3.79}, "lowest_mixture_of_other_formulas": [{"formula": "Rh2VGe", "space_group": "I4/mmm", "share_of_atoms": 0.5, "formation_energy_eV_per_atom": -0.535, "structure_is_by_analogy": true}, {"formula": "VCoGe", "space_group": "F-43m", "share_of_atoms": 0.375, "formation_energy_eV_per_atom": -0.375, "structure_is_from": "Alexandria"}, {"formula": "Co", "share_of_atoms": 0.125}], "energy_above_that_mixture_meV_per_atom": 89}, "structure": {"cell": {"a": 3.795, "c": 7.032}, "sites": [["V", "2a", 0, 0, 0], ["Co", "2c", 0, 0.5, 0.25], ["Rh", "2d", 0, 0.5, 0.75], ["Ge", "2b", 0, 0, 0.5]], "relaxed_in": "r²SCAN", "before_relaxation": {"source": "a calculated one from the Alexandria database", "space_group": "I-4m2", "cell": {"a": 3.805, "c": 7.144}, "sites": [["V", "2a", 0, 0, 0], ["Co", "2c", 0, 0.5, 0.25], ["Rh", "2d", 0, 0.5, 0.75], ["Ge", "2b", 0, 0, 0.5]]}}, "notes_on_the_results": {"notes": ["The formation energy is relative to bcc V, ferromagnetic fcc Co (lower in r²SCAN than its usual form), fcc Rh and diamond Ge."]}, "run_times": {"relaxation_and_ground_state": ["The learned potential PET-OMat, first guess at the structure, which DFT may not use (4 atoms): 6 s on 4 vCPUs (Intel Xeon).", "r²SCAN single point, 8 runs: from 8 s (4 atoms, 864 k-points, light settings) to 48 s (16 atoms, 243 k-points, spin-polarised, light settings) on 4 vCPUs (AMD EPYC), summing to 2.6 min.", "r²SCAN single point, 4 runs (spin-polarised): from 17 s (8 atoms, 512 k-points, light settings) to 51 s (8 atoms, 2,400 k-points) on 16 vCPUs (AMD EPYC), summing to 2.1 min.", "r²SCAN relaxation (4 atoms, 800 k-points, spin-polarised, 5 steps): 21 s on 4 vCPUs (AMD EPYC).", "r²SCAN relaxation, 4 runs (spin-polarised): from 24 s (8 atoms, 400 k-points, 6 steps) to 30 s (4 atoms, 4,800 k-points, 4 steps) on 16 vCPUs (AMD EPYC), summing to 1.9 min.", "r²SCAN single point with band energies (4 atoms, 4,800 k-points, bands at 336 k-points, spin-polarised): 20 s on 16 vCPUs (AMD EPYC).", "Together these used 82 vCPU-minutes."]}}